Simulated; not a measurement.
{"formula": "La2BeSb4", "space_group": "P-4m2", "property": "electric field gradients and quadrupole couplings", "method": {"name": "r²SCAN+rVV10", "program": "dft", "known_error": "In our tests on 74 crystals, 83 quadrupole couplings of various elements lay typically 10% from the measured ones, and within 25% four times in five, though small ones can be far off."}, "notes": ["The gradients are for atoms at rest. Vzz is the tensor's principal value of largest size. A coupling is the size of eQVzz/h, for the isotope's tabulated quadrupole moment Q (Stone, IAEA, INDC(NDS)-0833, 2021). A site's number counts its element's sites in the structure's order.", "Spin–orbit coupling is left out, which can move the gradients at and beside Sb. In our tests it moved some heavy elements' by next to nothing, and Bi's in Bi₂Se₃ by over half."], "caution": "Some of these results are doubtful; see the notes after them.", "structure": {"cell": {"a": 4.356, "c": 10.028}, "sites": [["La", "2g", 0, 0.5, 0.2396], ["Be", "1a", 0, 0, 0], ["Sb", "1c", 0.5, 0.5, 0.5], ["Sb", "1d", 0, 0, 0.5], ["Sb", "2g", 0, 0.5, 0.8714]], "relaxed_in": "r²SCAN+rVV10", "starting_structure": "a guess, made by putting other elements into another crystal's structure, and relaxing or resizing it with learned potentials"}, "values": {"sites": {"La": {"Vzz_1e21_V_per_m2": -4.72, "asymmetry": 0.47, "isotope": "139La", "quadrupole_coupling_size_MHz": 23.5, "highest_NQR_line_MHz": 4.92}, "Be": {"Vzz_1e21_V_per_m2": 0.12, "asymmetry": 0.0, "isotope": "9Be", "quadrupole_coupling_size_MHz": 0.155, "highest_NQR_line_MHz": 0.078}, "Sb1": {"Vzz_1e21_V_per_m2": -42.2, "asymmetry": 0.0, "Vzz_axis": "along c", "isotope": "121Sb", "quadrupole_coupling_size_MHz": 555, "highest_NQR_line_MHz": 166}, "Sb2": {"Vzz_1e21_V_per_m2": -41.1, "asymmetry": 0.0, "Vzz_axis": "along c", "isotope": "121Sb", "quadrupole_coupling_size_MHz": 540, "highest_NQR_line_MHz": 162}, "Sb3": {"Vzz_1e21_V_per_m2": -14.9, "asymmetry": 0.17, "Vzz_axis": "at right angles to c", "isotope": "121Sb", "quadrupole_coupling_size_MHz": 196, "highest_NQR_line_MHz": 58.4}}}, "ground_state": {"method": "r²SCAN+rVV10", "program": "dft", "energy_above_hull_meV_per_atom": 0, "magnetic_order": "none"}, "notes_on_the_results": {"notes": ["By Löwdin's projections, Sb1's p orbital along the axis of Vzz holds 1.39 electrons, and the two across it 1.00 each on average; Sb2's p orbital along the axis of Vzz holds 1.38 electrons, and the two across it 0.99 each on average; Sb3's p orbital along the axis of Vzz holds 1.30 electrons, and the two across it 1.12 each on average. These counts move charge from anions to cations, so they compare only between sites with like neighbours, and to about 0.03 electron. In our tests such counts followed large changes of a gradient, but not always those of about 10%.", "At La and Be, a coarser mesh of k-points may change the gradient by up to a quarter, or by 0.04 × 10²¹ V/m² where it is small."]}, "run_times": {"this_property": ["r²SCAN+rVV10 single point with electric field gradients, 2 runs (7 atoms): 17 s (968 k-points) and 64 s (2,028 k-points) on 16 vCPUs (Intel Xeon).", "r²SCAN+rVV10 single point (7 atoms, 486 k-points): 36 s on 4 vCPUs (Intel Xeon).", "Together these used 24 vCPU-minutes."]}}